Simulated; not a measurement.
{"formula": "Rb2LiVO4", "space_group": "Cmc2_1", "property": "Seebeck coefficient against doping and temperature", "of": {"carriers": "holes"}, "method": {"name": "Boltzmann equation at a constant relaxation time, on r²SCAN's bands with spin–orbit coupling", "program": "The DFT code and BoltzTraP2 26.3.1", "known_error": "In our only tests with gaps over 1 eV in r²SCAN, on three oxides and TiCoSb, whose gaps reach 2.2 eV, it fell short of all 14 measured coefficients, typically by a third."}, "notes": ["BoltzTraP2 interpolated the bands from 83 k-points that symmetry leaves distinct, and misses further points near the edges by about 1 meV.", "Each mass is that of one parabolic band with as many holes and the same conductivity or Seebeck coefficient.", "While one sign of carrier conducts, the coefficient depends on how the relaxation time changes with energy, and not on its length. The second set of values has scattering in proportion to the density of states, which in doped crystals missed measurements by more, nearly always falling short, and sometimes had the wrong sign.", "Doping only moves the Fermi level in the static crystal's bands, which is crude at 10²¹ per cm³. Phonon drag and polarons are left out, and whether the crystal can be so doped or so heated isn't calculated.", "The remaining notes are on the crystal's structure and ground state.", "In a chromate or an alkali metal's vanadate, the gap in r²SCAN can be too wide, as four were by 15 to 23% in our tests."], "caution": "Some of these results are doubtful; see the notes after them.", "values": {"net_doping_per_cm3": [1e+18, 1e+19, 1e+20, 1e+21], "seebeck_coefficient_microvolt_per_K": {"300 K": [739, 541, 345, 159], "600 K": [805, 607, 408, 211], "900 K": [838, 639, 441, 242]}, "seebeck_coefficient_with_scattering_by_density_of_states_microvolt_per_K": {"300 K": [659, 461, 268, 110], "600 K": [758, 560, 362, 171], "900 K": [805, 606, 408, 212]}, "seebeck_coefficient_by_axis_microvolt_per_K": {"a": {"300 K": [752, 554, 357, 167], "600 K": [807, 608, 410, 211], "900 K": [834, 636, 437, 237]}, "b": {"300 K": [705, 507, 313, 141], "600 K": [805, 607, 409, 218], "900 K": [849, 651, 453, 256]}, "c": {"300 K": [700, 502, 306, 127], "600 K": [797, 599, 401, 211], "900 K": [852, 654, 456, 261]}}, "conductivity_over_relaxation_time_1e18_per_ohm_m_s": {"300 K": [0.0052, 0.052, 0.51, 4.6], "600 K": [0.0035, 0.035, 0.34, 3.2], "900 K": [0.0024, 0.024, 0.24, 2.2]}, "conductivity_over_relaxation_time_by_axis_1e18_per_ohm_m_s": {"a": {"300 K": [0.012, 0.12, 1.1, 11], "600 K": [0.0082, 0.082, 0.82, 7.7], "900 K": [0.0056, 0.056, 0.56, 5.2]}, "b": {"300 K": [0.00071, 0.0071, 0.068, 0.53], "600 K": [0.00042, 0.0042, 0.041, 0.37], "900 K": [0.0003, 0.0029, 0.029, 0.28]}, "c": {"300 K": [0.0033, 0.032, 0.31, 2.3], "600 K": [0.0018, 0.018, 0.17, 1.5], "900 K": [0.0012, 0.012, 0.12, 1.1]}}, "fermi_level_below_the_valence_band_top_eV": {"300 K": [-0.16, -0.1, -0.04, 0.04], "600 K": [-0.38, -0.26, -0.14, -0.01], "900 K": [-0.62, -0.45, -0.27, -0.08]}, "conductivity_mass_in_electron_masses": {"300 K": [5.5, 5.5, 5.5, 6.1], "600 K": [8.1, 8.1, 8.2, 8.8], "900 K": [12, 12, 12, 13]}, "seebeck_mass_in_electron_masses": {"300 K": [6.7, 6.7, 6.7, 6.7], "600 K": [5.6, 5.6, 5.6, 5.3], "900 K": [4.8, 4.8, 4.8, 4.6]}, "highest_power_factor_over_relaxation_time_1e10_W_per_m_K2_s": {"300 K": 12, "600 K": 14, "900 K": 13}, "doping_at_that_power_factor_per_cm3": {"300 K": 9e+20, "600 K": 1e+21, "900 K": 1e+21}, "seebeck_coefficient_at_that_power_factor_microvolt_per_K": {"300 K": 171, "600 K": 211, "900 K": 242}, "gap_of_these_bands_eV": 4.38}, "structure": {"cell": {"a": 5.859, "b": 11.684, "c": 7.878}, "sites": [["Rb", "4a", 0, 0.062, 0], ["Rb", "4a", 0, 0.3952, 0.1402], ["Li", "4a", 0, 0.2012, 0.4188], ["V", "4a", 0, 0.3091, 0.7008], ["O", "4a", 0, 0.1638, 0.6674], ["O", "4a", 0, 0.3656, 0.5002], ["O", "8b", 0.2385, 0.3535, 0.8074]], "relaxed_in": "r²SCAN", "starting_structure": "a measured one from the Crystallography Open Database"}, "ground_state": {"method": "r²SCAN", "program": "dft", "energy_above_hull_meV_per_atom": 0, "magnetic_order": "none"}, "notes_on_the_results": {"notes": ["The holes are so heavy that they may hop rather than move in bands, which the calculation assumes.", "The bands have a gap of 4.38 eV, against a gap of 4.39 eV without spin–orbit coupling.", "Within 0.3 eV of their top, the valence bands have maxima at the zone-boundary point k = (0, 1, 0) (one valley), at the zone-boundary point k = (0, 0, 0.5) (one valley, 0.05 eV lower), at Γ (one valley, 0.16 eV lower), at Γ (one valley, 0.22 eV lower) and further off at other points. Here k is in the reciprocal axes of the conventional cell. Valleys with a barrier of under 15 meV between them count as one.", "The values without an axis are for grains of all orientations side by side. It can conduct under 5% as well along b as it does at best, so the coefficient there is of little use.", "The highest power factor is sought among the dopings of 10¹⁷ to 10²¹ per cm³ that give the coefficient the carriers' own sign, and leave the Fermi level within 0.5 eV of the gap. At 600 and 900 K it is still rising at one of those limits."]}, "run_times": {"this_property": ["r²SCAN+SOC single point with band energies, 2 runs (16 atoms, 45 k-points): 18 s (bands at 37 k-points) and 85 s (bands at 86 k-points) on 16 vCPUs.", "BoltzTraP2, band interpolation and Boltzmann transport (16 atoms, 32 bands, 83 irreducible k-points): 10 s on 4 vCPUs (AMD EPYC).", "BoltzTraP2, band interpolation and search for valleys (16 atoms, 32 bands, 83 irreducible k-points): 4 s on 4 vCPUs (AMD EPYC).", "Together these used 28 vCPU-minutes."]}}